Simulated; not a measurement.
{"formula": "SrAu2F12", "space_group": "P-4m2", "property": "Seebeck coefficient against doping and temperature", "of": {"carriers": "holes"}, "method": {"name": "Boltzmann equation at a constant relaxation time, on r²SCAN's bands with spin–orbit coupling and without rVV10", "program": "The DFT code and BoltzTraP2 26.3.1", "known_error": "In our only tests with gaps over 1 eV in r²SCAN, on three oxides and TiCoSb, whose gaps reach 2.2 eV, it fell short of all 14 measured coefficients, typically by a third."}, "notes": ["BoltzTraP2 interpolated the bands from 52 k-points that symmetry leaves distinct, and misses further points near the edges by about 1 meV.", "Each mass is that of one parabolic band with as many holes and the same conductivity or Seebeck coefficient.", "The values without an axis are for grains of all orientations side by side.", "While one sign of carrier conducts, the coefficient depends on how the relaxation time changes with energy, and not on its length. The second set of values has scattering in proportion to the density of states, which in doped crystals missed measurements by more, nearly always falling short, and sometimes had the wrong sign.", "Doping only moves the Fermi level in the static crystal's bands, which is crude at 10²¹ per cm³. Phonon drag and polarons are left out, and whether the crystal can be so doped or so heated isn't calculated.", "The remaining notes are on the crystal's structure and ground state.", "In our tests on compounds of Rh, Ir, Pd, Pt or Au with oxygen or a halogen, the gap in r²SCAN+rVV10 was typically 30 to 50% narrower than HSE06's, which may itself be too wide.", "With spin–orbit coupling a gap in r²SCAN+rVV10 is usually too narrow, so it needn't be nearer the real one than the gap without."], "caution": "Some of these results are doubtful; see the notes after them.", "values": {"net_doping_per_cm3": [1e+18, 1e+19, 1e+20, 1e+21], "seebeck_coefficient_microvolt_per_K": {"300 K": [693, 495, 301, 136], "600 K": [780, 582, 384, 191], "900 K": [811, 612, 414, 215]}, "seebeck_coefficient_with_scattering_by_density_of_states_microvolt_per_K": {"300 K": [613, 416, 223, 66], "600 K": [718, 520, 323, 141], "900 K": [771, 573, 375, 183]}, "seebeck_coefficient_by_axis_microvolt_per_K": {"a": {"300 K": [692, 494, 300, 139], "600 K": [786, 588, 391, 199], "900 K": [819, 620, 422, 224]}, "c": {"300 K": [695, 497, 303, 132], "600 K": [770, 572, 374, 178], "900 K": [796, 598, 399, 199]}}, "conductivity_over_relaxation_time_1e18_per_ohm_m_s": {"300 K": [0.0057, 0.057, 0.56, 4.9], "600 K": [0.0042, 0.042, 0.42, 3.8], "900 K": [0.0032, 0.032, 0.32, 3.0]}, "conductivity_over_relaxation_time_by_axis_1e18_per_ohm_m_s": {"a": {"300 K": [0.0053, 0.052, 0.51, 4.5], "600 K": [0.0039, 0.039, 0.39, 3.6], "900 K": [0.0031, 0.031, 0.31, 2.9]}, "c": {"300 K": [0.0067, 0.067, 0.66, 5.9], "600 K": [0.0048, 0.048, 0.47, 4.2], "900 K": [0.0034, 0.034, 0.34, 3.1]}}, "fermi_level_below_the_valence_band_top_eV": {"300 K": [-0.14, -0.08, -0.02, 0.06], "600 K": [-0.35, -0.23, -0.11, 0.02], "900 K": [-0.58, -0.4, -0.22, -0.04]}, "conductivity_mass_in_electron_masses": {"300 K": [4.9, 4.9, 5.0, 5.7], "600 K": [6.7, 6.7, 6.8, 7.4], "900 K": [8.8, 8.8, 8.9, 9.5]}, "seebeck_mass_in_electron_masses": {"300 K": [4.7, 4.7, 4.8, 5.3], "600 K": [4.6, 4.6, 4.6, 4.4], "900 K": [3.9, 3.9, 3.9, 3.6]}, "highest_power_factor_over_relaxation_time_1e10_W_per_m_K2_s": {"300 K": 9.2, "600 K": 14, "900 K": 14}, "doping_at_that_power_factor_per_cm3": {"300 K": 1e+21, "600 K": 1e+21, "900 K": 1e+21}, "seebeck_coefficient_at_that_power_factor_microvolt_per_K": {"300 K": 136, "600 K": 191, "900 K": 215}, "gap_of_these_bands_eV": 2.19}, "structure": {"cell": {"a": 6.08, "c": 6.505}, "sites": [["Sr", "1a", 0, 0, 0], ["Au", "2g", 0, 0.5, 0.2587], ["F", "2g", 0, 0.5, 0.549], ["F", "2g", 0, 0.5, 0.9637], ["F", "8l", 0.2087, 0.2647, 0.2491]], "relaxed_in": "r²SCAN+rVV10", "starting_structure": "a guess, made by putting other elements into another crystal's structure, and relaxing or resizing it with learned potentials"}, "ground_state": {"method": "r²SCAN+rVV10", "program": "dft", "energy_above_hull_meV_per_atom": 0, "magnetic_order": "none"}, "notes_on_the_results": {"notes": ["The bands have a gap of 2.19 eV, against a gap of 2.29 eV without spin–orbit coupling.", "Within 0.3 eV of their top, the valence bands have maxima at Γ (one valley) and at M (one valley, 0.12 eV lower). Valleys with a barrier of under 15 meV between them count as one.", "The highest power factor is sought among the dopings of 10¹⁷ to 10²¹ per cm³ that give the coefficient the carriers' own sign, and leave the Fermi level within 0.5 eV of the gap. At 300, 600 and 900 K it is still rising at one of those limits."]}, "run_times": {"this_property": ["r²SCAN single point, 2 runs (15 atoms): 10 s (36 k-points) and 21 s (150 k-points) on 4 vCPUs (AMD EPYC).", "r²SCAN single point with band energies, 2 runs (15 atoms, 36 k-points): 19 s (bands at 22 k-points) and 23 s (bands at 46 k-points) on 4 vCPUs (AMD EPYC).", "r²SCAN+SOC single point with band energies, 2 runs (15 atoms, 36 k-points): 17 s (bands at 24 k-points) and 34 s (bands at 64 k-points) on 16 vCPUs (AMD EPYC).", "BoltzTraP2, band interpolation and Boltzmann transport (15 atoms, 20 bands, 52 irreducible k-points): 6 s on 4 vCPUs (AMD EPYC).", "BoltzTraP2, band interpolation and search for valleys (15 atoms, 20 bands, 52 irreducible k-points): 2 s on 4 vCPUs (AMD EPYC).", "Together these used 19 vCPU-minutes."]}}